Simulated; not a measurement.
{"formula": "ZnWO3F2", "space_group": "Cmcm", "property": "point defect", "of": {"defect": "O on F's site"}, "method": {"name": "HSE06 supercell at one k-point, with the atoms held where r²SCAN left them after a search in PBEsol, and corrected for its size", "program": "VASP 6.6.1, with our DFT code for the band gap and the permittivities, and pydefect 0.10.1 for the correction"}, "notes": ["Charges from +1 to −1 were calculated, in a supercell of 70 atoms whose images lie 9.6 Å apart. There, at one mean-value k-point, away from Γ, VASP relaxed ten defect structures with PBEsol, and then, with r²SCAN, the best at each charge that the defect held. A relaxation stops, often at its first step in the second functional, once it is predicted to gain under 4 meV more in the first or 8 meV in the second, and that gain is counted. One that runs out of steps may have up to 50 meV left. The size correction (after Kumagai and Oba) uses a static permittivity of 9 to 62 by axis.", "Each charge's spin was chosen at a k-point that splits degenerate levels, and in PBEsol unless another came close there, so a higher one may be the true one. Only the nearest neighbours are listed, so longer bonds may be left out.", "The remaining notes are on the crystal's structure and ground state.", "In a wide-gap oxide of Ti, V, Nb, Ta, Mo or W, the gap in r²SCAN is typically 0 to 15% below the measured edge of absorption, by our tests."], "caution": "Some of these results are doubtful; see the notes after them.", "values": {"host_band_gap_eV": 5.04, "stable_charges": [1, 0, -1], "transition_levels": [{"charges": "+1/0", "above_valence_band_eV": 0.51, "below_conduction_band_eV": 4.53}, {"charges": "0/-1", "above_valence_band_eV": 1.92, "below_conduction_band_eV": 3.12}]}, "structure": {"cell": {"a": 3.655, "b": 10.042, "c": 9.627}, "sites": [["Zn", "4a", 0, 0, 0], ["W", "4c", 0, 0.2686, 0.25], ["O", "4c", 0, 0.8136, 0.25], ["O", "8f", 0, 0.157, 0.11], ["F", "8f", 0, 0.4296, 0.1095]], "relaxed_in": "r²SCAN", "starting_structure": "a calculated one from the Open Quantum Materials Database"}, "ground_state": {"method": "r²SCAN", "program": "our DFT code", "energy_above_hull_meV_per_atom": 14, "magnetic_order": "none"}, "notes_on_the_results": {"notes": ["VASP then ran HSE06 on three of the defect's structures and on the perfect cell, with the atoms held. Those are the states that were stable in r²SCAN or might become so, and the hybrid hasn't tested any other charge. The valence-band top is the perfect cell's highest level, moved by r²SCAN's step from its k-point to the true top, and the gap of 5.0 eV is HSE06's by our DFT code. These values leave out spin–orbit coupling, which narrows the ground state's gap by 0.03 eV.", "As the Fermi level rises through the gap, the defect's charge goes from +1 to 0, then −1. (+1/0) lies 0.51 eV above the valence-band top and 4.53 eV below the conduction-band bottom. (0/−1) lies 1.92 eV above the valence-band top and 3.12 eV below the conduction-band bottom.", "Counting from the valence-band top, the study from r²SCAN's energies, in the same gap, has (+1/0) at 0.96 eV; (0/−1) at 1.90 eV.", "At a charge of −1, it has 2 Zn at 1.95 Å, 1 W at 1.95 Å, 2 O at 2.58 Å and 1 F at 2.65 Å, where F had 1 W at 2.11 Å, 2 Zn at 2.22 Å, 1 F at 2.54 Å and 2 O at 2.55 Å. At a charge of 0, with one unpaired electron and 81% of the atoms' spin on one O, it has 2 Zn at 2.08 Å, 1 W at 2.15 Å, 3 O at 2.49 to 2.68 Å and 1 F at 2.55 Å, where F had 1 W at 2.11 Å, 2 Zn at 2.22 Å, 1 F at 2.54 Å and 2 O at 2.55 Å. At a charge of +1, with two unpaired electrons and 60% of the atoms' spin on one O, it has 1 W at 2.15 Å, 2 Zn at 2.26 Å, 3 O at 2.57 Å and 1 F at 2.57 Å, where F had 1 W at 2.11 Å, 2 Zn at 2.22 Å, 1 F at 2.54 Å and 3 O at 2.55 to 2.74 Å.", "At a charge of +1, HSE06 leaves a force of 1.0 eV/Å, net of any in the perfect cell, on an atom, so that state might gain up to some tenths of an eV by relaxing.", "At a charge of +1 at least one starting structure didn't settle, or rearranged the whole cell, and is left out.", "In the study in r²SCAN, the last hole at a charge of +1 is bound hardly more deeply, if at all, than one that traps itself in the perfect crystal, which gains 1.04 eV with its self-interaction avoided. So it may belong or pass to the host, and that charge may not be stable. In such a compound of W, HSE06's gap may be too wide as well as too narrow, and the levels' depths err with it.", "The remaining notes are on the crystal's structure and ground state.", "The crystal's relaxation began in space group P2_1/m with 14 atoms in the primitive cell, and ended within 0.03 Å of the higher symmetry of space group Cmcm."], "on_the_method": {"known_error": "This sort of defect wasn't checked systematically, but donors' levels deeper than 0.1 eV were 0.3 eV from measured ones on average, and anion vacancies' 0.5 eV."}}, "run_times": {"this_property": ["Our DFT code, r²SCAN single point, 2 runs (14 atoms): 8 s (60 k-points) and 16 s (234 k-points) on 4 vCPUs (AMD EPYC).", "Our DFT code, HSE06 single point with band energies (14 atoms, 30 k-points, bands at 7 k-points): 61 s on 16 vCPUs (AMD EPYC).", "Our DFT code, r²SCAN single point with band energies (14 atoms, 108 k-points, bands at 4 k-points): 12 s on 4 vCPUs (AMD EPYC).", "Our DFT code, r²SCAN DFPT Γ-point phonons, permittivity and Born charges with their ground state (14 atoms, 60 k-points, further k-points of its own for the field's response): 36 s on 16 vCPUs (AMD EPYC).", "pydefect, finite-size charge corrections, 11 runs: 2 to 3 s each on 4 vCPUs, summing to 23 s.", "Its runs, timed or not, include those on the perfect crystal, and the semilocal search for the defect's structures."]}}